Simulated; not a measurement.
{"formula": "Mg2CuAuSb2", "space_group": "Pm", "property": "Mössbauer parameters", "of": {"nucleus": "121Sb"}, "method": {"name": "r²SCAN", "program": "dft", "known_error": "In our tests its isomer shifts missed 16 measured ones by 0.5 mm/s on average, and its quadrupole couplings missed 83 measured ones of various elements, three of them Sb's, by 10% in the median."}, "notes": ["The parameters are for atoms at rest. Velocities are for the γ ray of 37.13 keV. The coupling is eQVzz, for the ground level's tabulated quadrupole moment Q of −543 mb (Stone, IAEA, INDC(NDS)-0833, 2021). A site's number counts its element's sites in the structure's order.", "The isomer shift is against InSb, from the density at the nucleus by a straight line that is fitted to the measured shifts of 16 sites. In our tests that line put InSb itself at +0.47 mm/s, and not at zero. How well it ranks similar crystals hasn't been tested.", "Spin–orbit coupling is left out, which can move the gradients at and beside Au and Sb. In our tests it moved some heavy elements' by next to nothing, and Bi's in Bi₂Se₃ by over half.", "Where the asymmetry is near 1, the signs and Vzz's axis say little."], "structure": {"cell": {"a": 7.764, "b": 4.484, "c": 14.864, "beta": 100.05}, "sites": [["Mg", "1a", 0, 0, 0], ["Mg", "1a", 0.2475, 0, 0.7532], ["Mg", "1a", 0.4956, 0, 0.5017], ["Mg", "1a", 0.7477, 0, 0.2458], ["Mg", "1b", 0.2439, 0.5, 0.2452], ["Mg", "1b", 0.4964, 0.5, 0], ["Mg", "1b", 0.7484, 0.5, 0.7521], ["Mg", "1b", 0.9958, 0.5, 0.5009], ["Cu", "1a", 0.1828, 0, 0.5644], ["Cu", "1a", 0.6859, 0, 0.0601], ["Cu", "1a", 0.9359, 0, 0.8146], ["Cu", "1b", 0.1826, 0.5, 0.059], ["Au", "1a", 0.4319, 0, 0.3091], ["Au", "1b", 0.4333, 0.5, 0.8136], ["Au", "1b", 0.6847, 0.5, 0.5649], ["Au", "1b", 0.9357, 0.5, 0.3105], ["Sb", "1a", 0.1246, 0, 0.3831], ["Sb", "1a", 0.3698, 0, 0.1155], ["Sb", "1a", 0.6369, 0, 0.879], ["Sb", "1a", 0.8873, 0, 0.6328], ["Sb", "1b", 0.1091, 0.5, 0.877], ["Sb", "1b", 0.3565, 0.5, 0.6215], ["Sb", "1b", 0.6217, 0.5, 0.3743], ["Sb", "1b", 0.8698, 0.5, 0.117]], "relaxed_in": "r²SCAN", "starting_structure": "a calculated one from the Open Quantum Materials Database"}, "values": {"sites": {"Sb1": {"isomer_shift_mm_per_s": 0.85, "quadrupole_coupling_mm_per_s": 2.11, "Vzz_1e21_V_per_m2": -4.8, "asymmetry": 0.06, "Vzz_axis": "towards a neighbouring Cu"}, "Sb2": {"isomer_shift_mm_per_s": 1.09, "quadrupole_coupling_mm_per_s": -2.87, "Vzz_1e21_V_per_m2": 6.56, "asymmetry": 0.09, "Vzz_axis": "towards a neighbouring Au"}, "Sb3": {"isomer_shift_mm_per_s": 0.95, "quadrupole_coupling_mm_per_s": 3.37, "Vzz_1e21_V_per_m2": -7.68, "asymmetry": 0.71, "Vzz_axis": "at 32° to its shortest bond (to Cu)"}, "Sb4": {"isomer_shift_mm_per_s": 0.91, "quadrupole_coupling_mm_per_s": 3.25, "Vzz_1e21_V_per_m2": -7.42, "asymmetry": 0.71, "Vzz_axis": "at 30° to its shortest bond (to Cu)"}, "Sb5": {"isomer_shift_mm_per_s": 1.07, "quadrupole_coupling_mm_per_s": -3.63, "Vzz_1e21_V_per_m2": 8.27, "asymmetry": 0.41, "Vzz_axis": "towards a neighbouring Au"}, "Sb6": {"isomer_shift_mm_per_s": 0.86, "quadrupole_coupling_mm_per_s": 2.97, "Vzz_1e21_V_per_m2": -6.77, "asymmetry": 0.9, "Vzz_axis": "along b"}, "Sb7": {"isomer_shift_mm_per_s": 0.75, "quadrupole_coupling_mm_per_s": -1.1, "Vzz_1e21_V_per_m2": 2.51, "asymmetry": 0.36, "Vzz_axis": "towards a neighbouring Au"}, "Sb8": {"isomer_shift_mm_per_s": 1.04, "quadrupole_coupling_mm_per_s": -3.06, "Vzz_1e21_V_per_m2": 6.98, "asymmetry": 0.04, "Vzz_axis": "towards a neighbouring Au"}}, "mean_isomer_shift_mm_per_s": 0.94}, "ground_state": {"method": "r²SCAN", "program": "dft", "energy_above_hull_meV_per_atom": 4, "magnetic_order": "none"}, "notes_on_the_results": {"notes": ["By Löwdin's projections, Sb3's valence shell holds 1.78 s and 4.37 p electrons, of which the p orbital along the axis of Vzz holds 1.50 electrons, and the two across it 1.44 each on average; Sb4's valence shell holds 1.78 s and 4.36 p electrons, of which the p orbital along the axis of Vzz holds 1.50 electrons, and the two across it 1.43 each on average; Sb5's valence shell holds 1.78 s and 4.42 p electrons, of which the p orbital along the axis of Vzz holds 1.43 electrons, and the two across it 1.50 each on average. These counts move charge from anions to cations, so they compare only between sites with like neighbours, and to about 0.03 electron. In our tests an imbalance of under 0.2 electron followed the gradient poorly. In a few test crystals an s electron was worth about −19 mm/s of shift, and a p electron +1."]}, "run_times": {"this_property": ["r²SCAN single point with electric field gradients, 2 runs (24 atoms): 41 s (210 k-points) and 3.0 min (336 k-points) on 16 vCPUs.", "r²SCAN single point (24 atoms, 210 k-points): 2.4 min on 16 vCPUs (Intel Xeon).", "Together these used 97 vCPU-minutes."]}}